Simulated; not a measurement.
{"reaction": "PCl → P + Cl", "what": "Loss of Cl from phosphorus monochloride as a radical, in the gas", "about": "Each species is calculated as one uncharged molecule in vacuum, in its lowest form found, whatever its form in a real solid, liquid or vapour. Molecules are chosen to fill series, and some have never been made.", "series": ["Loss of Cl from MCl as a radical, in the gas", "Loss of X from PX as a radical, in the gas", "Loss of Cl from PClₙ as a radical, in the gas"], "method": {"program": "The DFT code, in Gaussian basis sets, with all electrons and scalar relativity (X2C).", "structures": "Shapes, conformers and spins were searched with the learned potential OrbMol-v2. The lowest few of each spin were then relaxed in PBE0-D3(BJ), which also gave the harmonic vibrations. That used x2c-TZVPPall on C and H, and the energies' basis on other atoms.", "energies": "Single points on those structures, each with a search for lower electronic states, in x2c-TZVPPall (quadruple zeta from K on) with added diffuse functions, and with no counterpoise correction. Open shells are unrestricted, and so is a singlet where that lowers it. Each species has the spin that is lowest in ωB97M-V, which is the main method. ωB97M(2) is a double hybrid.", "CCSD(T)": "On restricted Hartree–Fock orbitals, in x2c-TZVPPall, plus MP2's change on going to x2c-QZVPPall with added diffuse functions. Hf to Hg instead have cc-pwCVTZ-PP and cc-pwCVQZ-PP, with core potentials. The valence is correlated, with any shells just under it, and the rest is frozen. It isn't extrapolated to a complete basis.", "thermal_terms": "An ideal gas at 1 bar, of rigid rotors with PBE0-D3(BJ)'s unscaled harmonic vibrations. The entropy of modes under about 100 cm⁻¹ is damped by Grimme's formula. Only one conformer counts, so entropies and free energies of floppy molecules are rough. All the methods share these terms, and the spin–orbit shift.", "charges_and_bond_orders": "Intrinsic charges and spin populations come from the DFT code's own form of intrinsic atomic orbitals, and bond orders are Wiberg–Mayer indices in similar orbitals.", "spin_orbit_coupling": "Only degenerate radicals' first-order lowering is counted, from their PBE0 orbitals, or for a free atom from the DFT code's built-in PBE atom."}, "check_against_measurements": "On 36 measured main-group bond enthalpies (nearly all to H, halogens or alkyls, and none of them to Ga or In), ωB97M-V is off by a mean of 10 kJ/mol (3.1%), and passes the marks that were set beforehand. Its changes between like molecules are 18% off, and 40 of the 40 clear ones have the right sign. The other methods' mean errors are PBE0-D3(BJ) 4.7% on 39, r²SCAN-D4 5.4% on 39, ωB97M(2) 3.3%, CCSD(T) 3.3% on 38. Cases that the two ωB97M functionals were probably fitted to don't count for those.", "check_of_the_search": "Of 139 random reactions that were searched again, with 2.5 times the effort and other random starts, 0 of 263 species and 2 of 32 saddles came out over 4 kJ/mol lower. The largest fall in a barrier was 41 kJ/mol (13%). The reaction enthalpies moved by a mean of 0.1 kJ/mol (0.04%). That leaves out 1 whose repeat hadn't ended.", "doubts": ["Some of these results are doubtful; see the notes after them."], "products_less_reactants": {"enthalpy_at_298_K_kJ_per_mol": {"ωB97M-V": 335.5, "PBE0-D3(BJ)": 339.4, "r²SCAN-D4": 342.2, "ωB97M(2)": 317.0, "CCSD(T)": 307.0}, "agreement": "The 5 values agree on its sign. They span 35 kJ/mol, or 11% of ωB97M-V's.", "its_parts_kJ_per_mol": {"ωB97M-V electronic energy": 339.2, "spin–orbit shift": -3.6, "PBE0-D3(BJ) zero-point energy": -3.3, "heating to 298 K": 3.2}, "PBE0-D3(BJ)_entropy_at_298_K_J_per_mol_K": 92, "ωB97M-V_Gibbs_energy_at_1_bar_kJ_per_mol": {"298 K": 308, "500 K": 289, "700 K": 270}, "D3(BJ)_dispersion's_part_of_PBE0's_value_kJ_per_mol": 3.0}, "the_broken_bond_in_PBE0-D3(BJ)": {"ligand": "Cl", "distances_Å": {"P–Cl": 2.015}, "bond_order": 1.21, "relaxed_force_constant_N_per_m": 302, "ligand's_intrinsic_charge_e": -0.17, "ligand's_Bader_charge_e": -0.58, "electronic_energy_to_part_the_unrelaxed_fragments_kJ_per_mol": 343, "their_relaxation_afterwards_kJ_per_mol": {"the rest": 0, "the ligand": 0}}, "ceilings_on_the_rate": {"method": "A rough ceiling, as no path was searched: the equilibrium constant, times the rate at which the two products would rejoin if every collision of hard spheres 5 Å across did so, and at most kT/h. A barrier to rejoining, a change of spin or the need to line up makes the real rate lower, perhaps by powers of ten. It's the forward rate alone, in the high-pressure limit, so a small molecule at a reactor's pressure can be far slower, and a surface far faster. The rates aren't checked against measurements, and an error of 10 kJ/mol changes one 8-fold at 300 °C. The methods share their entropies, whose error can be tenfold too, and isn't in the spread.", "200 °C": {"log10_of_the_rate_per_s": {"ωB97M-V": -22.2, "PBE0-D3(BJ)": -22.7, "r²SCAN-D4": -23.0, "ωB97M(2)": -20.2, "CCSD(T)": -19.1}, "spread_across_methods_in_powers_of_ten": 3.9, "in_ωB97M-V": {"set_by": "the products' parting", "ΔH_kJ_per_mol": 337, "log10_of_the_prefactor_of_exp(−ΔH/RT)_per_s": 15.0}}, "300 °C": {"log10_of_the_rate_per_s": {"ωB97M-V": -15.8, "PBE0-D3(BJ)": -16.1, "r²SCAN-D4": -16.4, "ωB97M(2)": -14.1, "CCSD(T)": -13.2}, "spread_across_methods_in_powers_of_ten": 3.2, "in_ωB97M-V": {"set_by": "the products' parting", "ΔH_kJ_per_mol": 338, "log10_of_the_prefactor_of_exp(−ΔH/RT)_per_s": 15.0}}, "400 °C": {"log10_of_the_rate_per_s": {"ωB97M-V": -11.2, "PBE0-D3(BJ)": -11.5, "r²SCAN-D4": -11.8, "ωB97M(2)": -9.8, "CCSD(T)": -9.0}, "spread_across_methods_in_powers_of_ten": 2.7, "in_ωB97M-V": {"set_by": "the products' parting", "ΔH_kJ_per_mol": 338, "log10_of_the_prefactor_of_exp(−ΔH/RT)_per_s": 15.0}}}, "species": [{"species": "PCl", "name": "phosphorus monochloride", "formula": "ClP", "spin": "triplet", "⟨S²⟩_in_ωB97M-V": 2.004, "spins_tried": ["singlet", "triplet"], "starts_relaxed": {"by the learned potential": 18, "by DFT, until clearly higher": 2}, "in_PBE0-D3(BJ)": {"bonds_to_the_centre": [{"ligand": "Cl", "count": 1, "distances_Å": {"P–Cl": 2.015}, "bond_order": 1.21, "relaxed_force_constant_N_per_m": 302, "ligand's_intrinsic_charge_e": -0.17}], "centre's_charge_e": {"intrinsic": 0.17, "Bader": 0.58}, "centre's_intrinsic_spin_population": 1.83, "dipole_moment_D": 0.46, "highest_filled_level_eV": -6.9, "orbital_gap_eV": 4.03, "zero_point_energy_kJ_per_mol": 3.3, "entropy_at_298_K_J_per_mol_K": 237, "strongest_harmonic_infrared_bands_[cm⁻¹,km/mol]": [[557, 64]], "atoms_Å": "P 0.000 0.000 0.000; Cl -1.815 -0.757 0.439"}}, {"species": "P", "name": "phosphorus atom", "formula": "P", "spin": "quartet", "⟨S²⟩_in_ωB97M-V": 3.75, "spins_tried": ["doublet", "quartet"], "electronic_energies_of_other_low_spins_over_this_one_kJ_per_mol": {"broken-symmetry doublet (a mixture of spins, with ⟨S²⟩ = 1.76 in ωB97M-V)": {"ωB97M-V": 79.4, "PBE0-D3(BJ)": 63.1, "r²SCAN-D4": 58.7, "ωB97M(2)": 92.9}}, "in_PBE0-D3(BJ)": {"centre's_intrinsic_spin_population": 3.0, "dipole_moment_D": 0.0, "highest_filled_level_eV": -7.52, "orbital_gap_eV": 4.86, "zero_point_energy_kJ_per_mol": 0.0, "entropy_at_298_K_J_per_mol_K": 163, "atoms_Å": "P 0.000 0.000 0.000"}}, {"species": "Cl", "name": "chlorine atom", "formula": "Cl", "smiles": "[Cl]", "spin": "doublet", "⟨S²⟩_in_ωB97M-V": 0.752}], "notes_on_the_results": {"doubts": ["ωB97M-V's reaction energy is 29 kJ/mol above CCSD(T)'s 311 (both electronic), so the main value is unsure."]}, "run_times": ["search over shapes, conformers and spins, with the learned potential OrbMol-v2 (2 atoms): 15 s on 4 vCPUs (AMD EPYC).", "PBE0-D3(BJ) relaxations and vibrations, in the DFT code, 3 runs (1 to 2 atoms): 5 to 16 s each on 4 vCPUs (AMD EPYC, Intel Xeon).", "single points in four functionals, with PBE0's charges and bond orders, in the DFT code, 4 runs (1 to 2 atoms): 7 to 14 s each on 4 vCPUs (AMD EPYC, Intel Xeon).", "CCSD(T) in a triple-zeta basis, and MP2 in a quadruple-zeta one, in the DFT code, 3 runs (1 to 2 atoms): 4 to 6 s each on 4 vCPUs (AMD EPYC).", "PBE0-D3(BJ) single points of the two unrelaxed fragments, in the DFT code (1 atoms): 4 s on 4 vCPUs (Intel Xeon)."]}